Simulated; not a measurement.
{"formula": "HgV2O6", "space_group": "Pbca", "property": "refractive index and optical absorption", "method": {"name": "r²SCAN by independent particles, moved to HSE06's gap, without excitons, local fields, phonons or spin–orbit coupling", "program": "dft", "known_error": "In our tests on 54 crystals with direct gaps over 1.2 eV, it missed the refractive index measured below the gap by 3% on average, while Abbe numbers were about a quarter too high, and absorption near the edge was often only half the measured."}, "notes": ["If p, d or f levels of Hg form a band edge, spin–orbit coupling mixes them, which can brighten a weak or forbidden transition, though not one that parity forbids, and can shrink the spread between polarisations.", "The onsets share the error of HSE06's gap. In our tests on 25 oxides of early transition metals to which it gave 2 to 4 eV, HSE06 missed the measured gap, mostly an edge of absorption, by 0.4 eV on average, and was usually too wide.", "The remaining notes are on the crystal's structure and ground state.", "In our tests on thirteen oxides of pentavalent V, the gap in r²SCAN was from 13% narrower than the measured one to 30% wider, and more often wider."], "structure": {"cell": {"a": 4.897, "b": 14.412, "c": 5.986}, "sites": [["Hg", "4a", 0, 0, 0], ["V", "8c", 0.0373, 0.1705, 0.4398], ["O", "8c", 0.0612, 0.5967, 0.8768], ["O", "8c", 0.1625, 0.6089, 0.3226], ["O", "8c", 0.2279, 0.2477, 0.0975]], "relaxed_in": "r²SCAN", "starting_structure": "a measured one from the Crystallography Open Database"}, "values": {"refractive_index_at_long_wavelengths": 2.44, "electronic_permittivity": 5.94, "refractive_index_at_589_nm": 2.57, "refractive_index_at_589_nm_by_polarisation": {"along a": 2.57, "along b": 2.72, "along c": 2.41}, "birefringence_at_long_wavelengths": 0.256, "birefringence_at_589_nm": 0.314, "abbe_number": 14, "onset_of_direct_absorption_at_1_per_μm_eV": 3.45, "onset_above_band_gap_eV": 0.06, "onset_of_direct_absorption_at_10_per_μm_eV": 3.77, "direct_absorption_at_589_nm_per_μm": 0, "efficiency_of_an_ideal_solar_cell_0.5_μm_thick_by_direct_absorption_percent": 1.5}, "ground_state": {"method": "r²SCAN", "program": "dft", "energy_above_hull_meV_per_atom": 0, "magnetic_order": "none"}, "notes_on_the_results": {"notes": ["Every transition is moved up by 1.11 eV, which makes the least direct gap 3.42 eV, as in HSE06. The band gap in HSE06 is 3.39 eV, and without phonons nothing is absorbed between the two.", "The transition across r²SCAN's least direct gap, at Γ, is weak: its Kane energy 2|p|²/m is 0.22 eV, as a mean over polarisations (0.00 along a, 0.67 along b and 0.00 along c). That is summed over the 2 transitions within about 0.03 eV of the lowest. The first transition at that point whose mean Kane energy is 1 eV or more lies 0.82 eV higher.", "Some polarisation reaches 1 per μm at 3.42 eV, and at 3.56 eV all of them do, a spread of 0.15 eV. By axis, it is first reached at 3.56 eV along a, 3.42 eV along b and 3.56 eV along c.", "Up to 10 eV, the mean ε₂, smoothed by 0.1 eV, has peaks of 9.0 at 4.8 eV and 6.5 at 8.2 eV."]}, "run_times": {"this_property": ["HSE06 single point with band energies (36 atoms, 30 k-points, bands at 7 k-points): 63 s on 16 vCPUs (AMD EPYC).", "r²SCAN single point with independent-particle optics (36 atoms, 40 k-points, 20-point k-mesh for the optics, 300 bands, k·p interpolation between the k-points): 3.5 min on 4 vCPUs (AMD EPYC).", "r²SCAN single point with independent-particle optics (36 atoms, 40 k-points, 1 k-point for the optics, 89 empty bands): 52 s on 4 vCPUs (AMD EPYC).", "Together these used 34 vCPU-minutes."]}}